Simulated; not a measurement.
{"formula": "ZnCrSiO5", "space_group": "P-1", "property": "magnetocrystalline anisotropy and orbital moments", "method": {"name": "r²SCAN with spin–orbit coupling, in the projected form, by second variation, without the spins' canting", "program": "dft", "known_error": "Our tests hardly cover such a crystal, and so don't give its error. r²SCAN has no unique form for spins that can tilt. On 60 random magnets with small cells, in the DFT code but with older PAW data and coarser k-meshes, the spin–orbit part in its multicollinear form, which we trust less, differed from the projected form's by a median of 21%, and had the other sign for 6."}, "notes": ["These values belong to the calculated collinear order, which may well not be the real one, and another order would have others.", "The anisotropy is for 0 K, and includes the dipolar energy. We haven't tested the orbital moments against measurements.", "An element's sites are numbered as they come in the structure.", "The remaining notes are on the crystal's structure and ground state.", "r²SCAN+U can choose the wrong magnetic order, or give one to a crystal that really has none."], "caution": "Some of these results are doubtful; see the notes after them.", "structure": {"cell": {"a": 5.247, "b": 5.332, "c": 6.948, "alpha": 107.31, "beta": 107.8, "gamma": 98.52}, "sites": [["Zn", "2i", 0.2626, 0.6344, 0.2412], ["Cr", "1a", 0, 0, 0], ["Cr", "1b", 0, 0, 0.5], ["Si", "2i", 0.3206, 0.6314, 0.7471], ["O", "2i", 0.0868, 0.938, 0.256], ["O", "2i", 0.1305, 0.6715, 0.8958], ["O", "2i", 0.2278, 0.7483, 0.554], ["O", "2i", 0.32, 0.3082, 0.6546], ["O", "2i", 0.3495, 0.2483, 0.1063]], "relaxed_in": "r²SCAN+U (U = 1 eV on Cr)", "starting_structure": "a calculated one from the Alexandria database"}, "values": {"anisotropy_constant_MJ_per_m3": 0.06, "anisotropy_energy_meV_per_magnetic_atom": 0.032, "easy_axis": "[1 0.71 −0.24]", "hard_axis": "[−0.60 1 0.08]", "direction_is_clear_of_the_known_error": false, "spin_magnetisation_T": 0.27, "orbital_moments_μB": {"spins along [1 0.71 −0.24]": {"Cr1": -0.032, "Cr2": -0.034}, "spins along [0.75 0.55 1]": {"Cr1": -0.031, "Cr2": -0.03}}}, "ground_state": {"method": "r²SCAN+U", "program": "dft", "energy_above_hull_meV_per_atom": 90, "magnetic_order": "ferromagnetic", "kind_of_order_is_decided_in_this_method": false}, "notes_on_the_results": {"notes": ["These values may be far off, even in sign, since it is an insulator whose Cr has 2 of one spin's d orbitals, and none of the other's, over 80% full.", "Spin–orbit coupling is added to the collinear state by second variation. In r²SCAN the spin moments within atomic spheres are Cr1 1.70, Cr2 1.71, O1 −0.10 μB. This calculation leaves out the U, so its moments and gap differ from the ground state's. Without spin–orbit coupling, and on a rough k-mesh, the gap is about 0.2 eV.", "The easiest direction comes out as [1 0.71 −0.24]. Spins along [0.75 0.55 1] cost 0.0318 meV per magnetic atom more, and along [−0.60 1 0.08], the hardest, 0.2184. The barrier between the first two is K = 0.060 MJ/m³. K is less than semilocal functionals usually miss by in an insulator, so which direction is easier isn't settled.", "In meV per magnetic atom, the energy along [0.75 0.55 1] less that along [1 0.71 −0.24] is made of +0.0328 from spin–orbit coupling in second variation and −0.0010 from the dipolar fields between the atoms (without a sample's shape). Half the change in each element's spin–orbit energy is Zn +0.0015, Cr +0.0312, Si +0.0000, O +0.0001. That splits what two elements cause together equally between them, and would add up to the first part if second order were exact.", "Orbital moments are means over a site's atoms, projected on orthogonalised (Löwdin) atomic orbitals, in second variation, and positive where parallel to the atom's spin.", "The anisotropy field 2|K|/M would be 0.55 T and the hardness 1.00, but no field, magnetic hardness or energy product is given as a value, since K's sign isn't settled.", "The dipolar part is summed over the spin density of the run without spin–orbit coupling. It leaves out each atom's field on itself, taking an atom to be all the points that lie nearest to it. With touching spheres as the atoms, it would be −0.0011 meV per magnetic atom, in place of −0.0010.", "In its projected form, r²SCAN sees the spin density only along the direction that is being tested, so a tilt of the spins away from that direction has no exchange field. Symmetry lets the spins cant when they lie along some of these directions. The projected form leaves out the energy of that canting, which can exceed the whole anisotropy, and reverse its sign. Second variation in the multicollinear form, which includes canting but can also give an ion a false anisotropy, above all one of spin ½, would make the whole energy along [0.75 0.55 1] less that along [1 0.71 −0.24] +0.0223 meV per magnetic atom, in place of +0.0318.", "The finest k-mesh has 800 points, with a smearing of 0.05 eV. The directions are compared by their free energies at that smearing. The PAW data and the cutoff, of 594 eV, are the defaults of the DFT code.", "The remaining notes are on the crystal's structure and ground state.", "The magnetic order is undecided, since the lowest states are too close to rank with confidence.", "The gap depends on the order: in r²SCAN+U and on the same k-points, another state, with opposed spins and no net moment, has a gap that is 0.21 eV wider.", "In our tests on oxides of tetravalent or pentavalent Cr, so narrow a gap in r²SCAN with a U was typically a quarter of HSE06's. So it may be several times too narrow, though the only one that we could set against measurement was too wide."]}, "run_times": {"this_property": ["r²SCAN single point (16 atoms, 100 k-points, spin-polarised): 27 s on 4 vCPUs (Intel Xeon).", "NumPy and SciPy, dipolar sum over the spin density: 8 s on 4 vCPUs (Intel Xeon).", "r²SCAN single point with force-theorem magnetic anisotropy, continued from the converged state, 2 runs (16 atoms, 100 k-points, 800-point k-mesh for the non-self-consistent bands, spin-polarised): 3.9 to 5.1 min each on 4 vCPUs (Intel Xeon).", "Together these used 38 vCPU-minutes."]}}